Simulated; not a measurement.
{"formula": "PrNiSb2", "space_group": "P4/nmm", "property": "Mössbauer parameters", "of": {"nucleus": "121Sb"}, "method": {"name": "r²SCAN", "program": "our DFT code", "known_error": "In our tests its isomer shifts missed 16 measured ones by 0.5 mm/s on average, and its quadrupole couplings missed 83 measured ones of various elements, three of them Sb's, by 10% in the median."}, "notes": ["The parameters are for atoms at rest. Velocities are for the γ ray of 37.13 keV. The coupling is eQVzz, for the ground level's tabulated quadrupole moment Q of −543 mb (Stone, IAEA, INDC(NDS)-0833, 2021). A site's number counts its element's sites in the structure's order.", "The isomer shift is against InSb, from the density at the nucleus by a straight line that is fitted to the measured shifts of 16 sites. In our tests that line put InSb itself at +0.47 mm/s, and not at zero. How well it ranks similar crystals hasn't been tested. Any hyperfine field from the 4f moments of Pr is left out.", "Spin–orbit coupling is left out, which can move the gradients at and beside Sb. In our tests it moved some heavy elements' by next to nothing, and Bi's in Bi₂Se₃ by over half.", "The remaining notes are on the crystal's structure and ground state.", "Pr is calculated as trivalent, with its 4f electrons held in the core, so their moment and levels are left out. Its PAW file is pslibrary's, regenerated with an added f projector that was set by agreement with VASP.", "The ground state's values with spin–orbit coupling are our DFT code's without it, plus the changes that VASP finds in r²SCAN, since our DFT code can't add it with our PAW files that hold 4f electrons in the core."], "structure": {"origin_choice": 2, "cell": {"a": 4.397, "c": 9.921}, "sites": [["Pr", "2c", 0.25, 0.25, 0.2428], ["Ni", "2a", 0.75, 0.25, 0], ["Sb", "2b", 0.75, 0.25, 0.5], ["Sb", "2c", 0.25, 0.25, 0.8734]], "relaxed_in": "r²SCAN", "starting_structure": "a calculated one from the Materials Project"}, "values": {"sites": {"Sb1": {"isomer_shift_mm_per_s": -1.2, "quadrupole_coupling_mm_per_s": 16.29, "Vzz_1e21_V_per_m2": -37.2, "asymmetry": 0, "Vzz_axis": "along c"}, "Sb2": {"isomer_shift_mm_per_s": 1.64, "quadrupole_coupling_mm_per_s": -1.79, "Vzz_1e21_V_per_m2": 4.08, "asymmetry": 0, "Vzz_axis": "along c"}}, "mean_isomer_shift_mm_per_s": 0.22}, "ground_state": {"method": "r²SCAN", "program": "our DFT code", "energy_above_hull_meV_per_atom": 44, "magnetic_order_without_4f_moments": "none"}, "notes_on_the_results": {"notes": ["By Löwdin's projections, Sb1's valence shell holds 1.68 s and 3.41 p electrons, of which the p orbital along the axis of Vzz holds 1.39 electrons, and the two across it 1.01 each on average; Sb2's valence shell holds 1.57 s and 3.77 p electrons, of which the p orbital along the axis of Vzz holds 1.25 electrons, and the two across it 1.26 each on average. These counts move charge from anions to cations, so they compare only between sites with like neighbours, and to about 0.03 electron. In our tests such counts followed large changes of a gradient, but not always those of about 10%. In a few test crystals an s electron was worth about −19 mm/s of shift, and a p electron +1."]}, "run_times": {"this_property": ["Our DFT code, r²SCAN single point with electric field gradients (8 atoms, 2,028 k-points): 16 s on 16 vCPUs (AMD EPYC).", "Our DFT code, r²SCAN single point with electric field gradients (8 atoms, 968 k-points): 41 s on 4 vCPUs (AMD EPYC).", "Our DFT code, r²SCAN single point (8 atoms, 486 k-points): 32 s on 4 vCPUs (AMD EPYC).", "Together these used 9.1 vCPU-minutes."]}}